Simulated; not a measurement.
{"formula": "K4OsO4", "space_group": "C2/m", "property": "electric field gradients and quadrupole couplings", "method": {"name": "r²SCAN", "program": "dft", "known_error": "These runs use the DFT code's usual PAW data, as the ground state did."}, "notes": ["The gradients are for atoms at rest. Vzz is the tensor's principal value of largest size. A coupling is the size of eQVzz/h, for the isotope's tabulated quadrupole moment Q (Stone, IAEA, INDC(NDS)-0833, 2021). A site's number counts its element's sites in the structure's order.", "Spin–orbit coupling is left out, which can move the gradients at and beside Os. In our tests it moved some heavy elements' by next to nothing, and Bi's in Bi₂Se₃ by over half.", "We haven't compared a gradient at Os with measurement, so the known error doesn't cover it.", "The gradients are those of the magnetic state, whose order, uneven filling of the orbitals or slight distortion can give a site a gradient or an asymmetry that the structure's symmetry forbids. Where it makes a site's atoms differ, the largest is given. An NQR line leaves out the hyperfine field of that order, which would split it.", "The gradient at Os depends on how its open d shell is filled, which spin–orbit coupling, left out here, can change. In our tests on four salts of Fe with nearly degenerate d orbitals, the splittings were mostly 1.6 to 3 times too large.", "The remaining notes are on the crystal's structure and ground state.", "The magnetic orders were compared without spin–orbit coupling, which is strong on Os, and can change which is lowest.", "r²SCAN can choose the wrong magnetic order, or give one to a crystal that really has none."], "caution": "Some of these results are doubtful; see the notes after them.", "values": {"sites": {"K1": {"Vzz_1e21_V_per_m2": 3.52, "asymmetry": 0.81, "isotope": "39K", "quadrupole_coupling_size_MHz": 5.13, "highest_NQR_line_MHz": 2.83}, "K2": {"Vzz_1e21_V_per_m2": 3.52, "asymmetry": 0.18, "isotope": "39K", "quadrupole_coupling_size_MHz": 5.14, "highest_NQR_line_MHz": 2.58}, "Os": {"Vzz_1e21_V_per_m2": 31.3, "asymmetry": 0.04, "Vzz_axis": "at 89° to its shortest bond (to O)", "isotope": "189Os", "quadrupole_coupling_size_MHz": 650, "highest_NQR_line_MHz": 325}, "O": {"Vzz_1e21_V_per_m2": -2.2, "asymmetry": 0.15, "isotope": "17O", "quadrupole_coupling_size_MHz": 1.36, "highest_NQR_line_MHz": 0.406}}}, "structure": {"cell": {"a": 9.222, "b": 6.278, "c": 6.153, "beta": 106.29}, "sites": [["K", "4i", 0.1922, 0, 0.5836], ["K", "4i", 0.3774, 0, 0.1359], ["Os", "2a", 0, 0, 0], ["O", "8j", 0.1077, 0.2128, 0.199]], "relaxed_in": "r²SCAN", "starting_structure": "a calculated one, made by putting other elements into a structure from the Materials Project or the Crystallography Open Database and relaxing it with the learned potential PET-OMat"}, "ground_state": {"method": "r²SCAN", "program": "dft", "energy_above_hull_meV_per_atom": 11, "magnetic_order": "antiferromagnetic"}, "notes_on_the_results": {"notes": ["By Löwdin's projections in the DFT code, Os's d orbitals hold 6.07 electrons, and dxy + dx²−y² − (dxz + dyz)/2 − dz² is −1.19, with z along the axis of Vzz. These counts move charge from anions to cations, so they compare only between sites with like neighbours, and to about 0.03 electron. A positive imbalance makes Vzz more positive, but uneven p orbitals, which aren't counted, often outweigh it.", "Where the asymmetry is near 1, Vzz's sign and axis say little.", "The remaining notes are on the crystal's structure and ground state.", "The crystal lies 11 meV per atom above another structure of this formula, one built by analogy with a form of Rb₄OsO₄, in space group I4/m.", "Without a U, the gap in r²SCAN of a compound with moments on an open d shell can be several times too narrow."]}, "run_times": {"this_property": ["r²SCAN single point with electric field gradients (18 atoms, 120 k-points, spin-polarised): 22 s on 16 vCPUs (Intel Xeon).", "r²SCAN single point (18 atoms, 120 k-points, spin-polarised): 54 s on 16 vCPUs (Intel Xeon).", "Together these used 20 vCPU-minutes."]}}